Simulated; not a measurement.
{"formula": "Cs2RbAg2F7", "space_group": "I4/mmm", "property": "electric field gradients and quadrupole couplings", "method": {"name": "r²SCAN", "program": "dft", "known_error": "In our tests on 74 crystals, none a known magnet or with a U, 83 quadrupole couplings lay typically 10% from the measured ones, but small ones can be far off, and in four salts with nearly degenerate d orbitals Fe's Mössbauer splittings were mostly 1.6 to 3 times too large."}, "notes": ["The gradients are for atoms at rest. Vzz is the tensor's principal value of largest size. A coupling is the size of eQVzz/h, for the isotope's tabulated quadrupole moment Q (Stone, IAEA, INDC(NDS)-0833, 2021). A site's number counts its element's sites in the structure's order.", "The gradients are those of the magnetic state, whose order, uneven filling of the orbitals or slight distortion can give a site a gradient or an asymmetry that the structure's symmetry forbids. Where it makes a site's atoms differ, the largest is given. An NQR line leaves out the hyperfine field of that order, which would split it.", "The remaining notes are on the crystal's structure and ground state.", "Without a U, r²SCAN can turn an insulating oxide or halide with moments into a metal.", "r²SCAN can give a metal moments that are too large, or that the real one lacks, and can choose the wrong order."], "caution": "Some of these results are doubtful; see the notes after them.", "values": {"sites": {"Cs": {"Vzz_1e21_V_per_m2": -0.79, "asymmetry": 0.0, "isotope": "133Cs", "quadrupole_coupling_size_MHz": 0.066, "highest_NQR_line_MHz": 0.014}, "Rb": {"Vzz_1e21_V_per_m2": 0.11, "asymmetry": 0.0, "Vzz_axis": "along c", "isotope": "87Rb", "quadrupole_coupling_size_MHz": 0.35, "highest_NQR_line_MHz": 0.175}, "Ag": {"Vzz_1e21_V_per_m2": 2.41, "asymmetry": 0.0}, "F1": {"Vzz_1e21_V_per_m2": 18.5, "asymmetry": 0.0}, "F2": {"Vzz_1e21_V_per_m2": 8.29, "asymmetry": 0.0}, "F3": {"Vzz_1e21_V_per_m2": 14.1, "asymmetry": 0.02}}}, "structure": {"cell": {"a": 4.417, "c": 23.106}, "sites": [["Cs", "4e", 0, 0, 0.1828], ["Rb", "2a", 0, 0, 0], ["Ag", "4e", 0, 0, 0.4076], ["F", "2b", 0, 0, 0.5], ["F", "4e", 0, 0, 0.3128], ["F", "8g", 0, 0.5, 0.0893]], "relaxed_in": "r²SCAN", "starting_structure": "a calculated one from the Alexandria database"}, "ground_state": {"method": "r²SCAN", "program": "dft", "energy_above_hull_meV_per_atom": 8, "magnetic_order": "antiferromagnetic", "kind_of_order_is_decided_in_this_method": false}, "notes_on_the_results": {"notes": ["At Cs, Ag, F1, F2 and F3, a coarser mesh of k-points may change the gradient by up to a quarter, or by 0.04 × 10²¹ V/m² where it is small.", "The remaining notes are on the crystal's structure and ground state.", "The magnetic order is undecided, since the lowest states are too close to rank with confidence."]}, "run_times": {"this_property": ["r²SCAN single point with electric field gradients, 2 runs (12 atoms, spin-polarised): 37 s (512 k-points) and 1.9 min (800 k-points) on 16 vCPUs."]}}